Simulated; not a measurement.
{"formula": "CaMn2PuO6", "space_group": "R3", "property": "band gap", "method": {"name": "HSE06, without phonons or spin–orbit coupling", "program": "dft"}, "notes": ["HSE06 exaggerates a metal's splitting of the spins, and can make a half-metal of one that really has no such gap, or no moments.", "The calculation keeps the crystal's symmetry, so it could miss a gap that needs orbitals or charges to order, or atoms to pair.", "The remaining notes are on the crystal's structure and ground state.", "A partly filled 5f shell has several states in r²SCAN, and a calculation can end in one that is up to 0.1 eV per atom above the lowest, with another gap and another ranking of the magnetic orders.", "r²SCAN puts the filled 5f levels of plutonium too high and the empty ones too low, which can close a gap, and then makes its magnetic order unreliable.", "r²SCAN+U can choose the wrong magnetic order, or give one to a crystal that really has none."], "caution": "Some of these results are doubtful; see the notes after them.", "structure": {"cell": {"a": 5.464, "c": 13.062}, "sites": [["Ca", "3a", 0, 0, 0], ["Mn", "3a", 0, 0, 0.2491], ["Mn", "3a", 0, 0, 0.7483], ["Pu", "3a", 0, 0, 0.5061], ["O", "9b", -0.0781, 0.2546, 0.1647], ["O", "9b", 0.0955, 0.7556, 0.3282]], "relaxed_in": "r²SCAN+U (U = 1.7 eV on Mn)", "starting_structure": "a calculated one from the Alexandria database"}, "values": {"band_gap_eV": 0.0, "gap_of_one_spin_eV": 5.01, "sizes_of_the_largest_moments_within_atomic_spheres_μB": {"Pu": 4.05, "Mn": 3.33}}, "ground_state": {"method": "r²SCAN+U", "program": "dft", "energy_above_hull_meV_per_atom": 107, "band_gap_eV": 0.0, "band_gap_with_spin_orbit_eV": 0.0, "magnetic_order": "ferromagnetic", "kind_of_order_is_decided_in_this_method": false}, "notes_on_the_results": {"notes": ["It is a half-metal in HSE06: the minority spin has a gap of 5.01 eV, with the Fermi level about 2.7 eV above the gap's lower edge.", "HSE06's state is the lower of two that were found with the d or f orbitals filled differently, by 9 meV per atom.", "In r²SCAN+U it is a half-metal too.", "The remaining notes are on the crystal's structure and ground state.", "The crystal's relaxation moved far from the starting structure.", "The ground state's moments on plutonium are the spins alone, without the orbital moments that spin–orbit coupling brings. The real moments on plutonium, and their order, may be quite different, or they may vanish.", "The Mn ions lie on a symmetry axis and, by a rough count from the net moment, may have their d level partly filled, and no run started from a Jahn–Teller distortion that alternates from ion to ion. So r²SCAN+U could have missed a gap that needs such a distortion, or an order of the orbitals or charges.", "The crystal comes out as a metal with its U, which suits insulators: a U favours moments, and an order of charges or orbitals that would open a gap can be missed."], "on_the_method": {"known_error": "In our tests HSE06 and r²SCAN disagreed on which magnets are half-metals, as on Co₂MnSi and Co₂FeSi, and we have no test of one spin's gap against measurement."}}, "run_times": {"this_property": ["HSE06 single point with band energies, 4 runs (10 atoms, 5×5×5 k-mesh, bands at 9 k-points, spin-polarised): 8.8 to 24 min each on 16 vCPUs (Intel Xeon), summing to 77 min.", "PBEsol+U single point, 7 runs (10 atoms, 3×3×3 k-mesh, spin-polarised): 10 to 44 s each on 4 vCPUs (Intel Xeon), summing to 3.3 min.", "PBEsol+U search for the lowest filling of the orbitals (10 atoms, 3×3×3 k-mesh, spin-polarised, light settings): 3.0 min on 4 vCPUs (Intel Xeon).", "Together these used 21 vCPU-hours."]}}